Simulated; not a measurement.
{"formula": "SrLa5Mg6", "space_group": "Immm", "property": "Bader charges", "method": {"name": "r²SCAN, with Bader's analysis of the density", "program": "our DFT code", "known_error": "In our tests on over 100 crystals, our DFT code's and VASP's mean charges of an element differed by 0.01 e in the median, and by about 0.3 e at most, in perchlorates, where our DFT code's match a calculation with all the electrons."}, "notes": ["Sites are numbered by element in the order of the structure's list, and are given only where an element's atoms differ by 0.05 e or more.", "A Bader charge is not an oxidation state: in a salt it's usually smaller, and in an alloy it also counts how the atoms share the space.", "Our own script averages the atoms' charges, and gives any maximum of the density on a bond between two like atoms of a non-metal or metalloid to those atoms.", "Electrons between the atoms, as in an electride, count as an atom's unless the density has a maximum there."], "caution": "The crystal's structure or ground state is in some doubt; see the notes after the results.", "structure": {"cell": {"a": 5.68, "b": 8.024, "c": 17.011}, "sites": [["Sr", "2a", 0, 0, 0], ["La", "2d", 0.5, 0, 0.5], ["La", "4i", 0, 0, 0.3303], ["La", "4j", 0.5, 0, 0.1649], ["Mg", "4h", 0, 0.236, 0.5], ["Mg", "8l", 0, 0.2558, 0.1688]], "relaxed_in": "r²SCAN", "starting_structure": "a calculated one from the Alexandria database"}, "values": {"mean_charges_e": {"Sr": 1.11, "La": 0.63, "Mg": -0.71}, "charges_of_unlike_sites_e": {"La1": 0.59, "La2": 0.66, "La3": 0.63, "Mg1": -0.79, "Mg2": -0.68}, "mean_basin_volumes_Å3": {"Sr": 23.6, "La": 33.8, "Mg": 32.5}}, "ground_state": {"method": "r²SCAN", "program": "our DFT code", "energy_above_hull_meV_per_atom": 21, "magnetic_order": "ferromagnetic", "kind_of_order_is_decided_in_this_method": false}, "notes_on_the_results": {"notes": ["The remaining notes are on the crystal's structure and ground state.", "The magnetic order is undecided, since the lowest states are too close to rank with confidence. DFT often gives a metal weak moments that the real one lacks, so this one's may not be real."]}, "run_times": {"this_property": ["Our DFT code, r²SCAN single point with Bader charges (12 atoms, 240 k-points, spin-polarised): 59 s on 16 vCPUs (AMD EPYC)."]}}